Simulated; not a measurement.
{"formula": "AgMgGe2O6", "space_group": "C2/c", "property": "effective masses", "method": {"name": "r²SCAN without spin–orbit coupling or phonons, as the bare bands' conductivity masses, averaged over each edge's carriers at 300 K", "program": "The DFT code and BoltzTraP2 26.3.1"}, "notes": ["A carrier's mass is the harmonic mean over directions.", "The distance to the next band is the least at one k-point, among the states within 0.1 eV of the edge.", "The moments are held in their order, which a real crystal may have lost at 300 K. Another order, even of nearly the same energy, can halve or double a heavy mass.", "The remaining notes are on the crystal's structure and ground state.", "r²SCAN can choose the wrong magnetic order, or give one to a crystal that really has none."], "caution": "Some of these results are doubtful; see the notes after them.", "values": {"electron_mass_mₑ": 12, "electron_masses_by_direction_mₑ": {"along b": 8.4, "at 14° from the normal to the ab plane": 12, "at 14° from a": 23}, "electron_density_of_states_mass_mₑ": 11, "effective_density_of_conduction_states_at_300_K_per_cm3": 9.5e+20, "distance_to_the_next_conduction_band_of_its_spin_eV": 0.0, "hole_mass_mₑ": 6.5, "hole_masses_by_direction_mₑ": {"at 18° from the normal to the bc plane": 3.4, "along b": 7.6, "at 18° from c": 29}, "hole_density_of_states_mass_mₑ": 11, "effective_density_of_valence_states_at_300_K_per_cm3": 9.4e+20, "distance_to_the_next_valence_band_of_its_spin_eV": 0.0}, "structure": {"cell": {"a": 9.822, "b": 9.718, "c": 5.148, "beta": 101.56}, "sites": [["Ag", "4e", 0, 0.0961, 0.25], ["Mg", "4e", 0, 0.7248, 0.25], ["Ge", "8f", 0.1983, 0.4093, 0.2954], ["O", "8f", 0.1141, 0.279, 0.1097], ["O", "8f", 0.1203, 0.1099, 0.6416], ["O", "8f", 0.1485, 0.4336, 0.6102]], "relaxed_in": "r²SCAN", "starting_structure": "a calculated one from the Alexandria database"}, "ground_state": {"method": "r²SCAN", "program": "dft", "energy_above_hull_meV_per_atom": 85, "magnetic_order": "antiferromagnetic"}, "notes_on_the_results": {"notes": ["The gap of these bands, 0.66 eV, is well under HSE06's, 1.96, so their edges may be other states than the real ones, or have other shapes.", "The magnetic cell is twice as large as the crystal's primitive cell. That folds the bands, so the next band can be the same one, brought from another wavevector.", "The remaining notes are on the crystal's structure and ground state.", "Without a U, the gap in r²SCAN of a compound with moments on an open d shell can be several times too narrow."], "on_the_method": {"known_error": "We have no test on magnets or on bands as narrow as its electrons' and holes', whose masses depend strongly on the functional, and whose real carriers often hop as small polarons."}}, "run_times": {"this_property": ["r²SCAN single point with band energies, 6 runs (40 atoms, 80 k-points, spin-polarised): from 23 s (bands at 2 k-points) to 3.6 min (bands at 283 k-points) on 16 vCPUs (AMD EPYC), summing to 12 min.", "BoltzTraP2, band interpolation and Boltzmann transport (40 atoms, 16 bands, 352 irreducible k-points): 5 s on 4 vCPUs (AMD EPYC).", "Together these used 3.2 vCPU-hours."]}}